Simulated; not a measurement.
{"formula": "SrPtWO6", "space_group": "P312", "property": "refractive index and optical absorption", "method": {"name": "r²SCAN by independent particles, moved to HSE06's gap, without excitons, local fields, phonons or spin–orbit coupling", "program": "dft", "known_error": "In our tests on 54 crystals with direct gaps over 1.2 eV, it missed the refractive index measured below the gap by 3% on average, while Abbe numbers were about a quarter too high, and absorption near the edge was often only half the measured."}, "notes": ["If p, d or f levels of Pt and W form a band edge, spin–orbit coupling mixes them, which can brighten a weak or forbidden transition, though not one that parity forbids, and can shrink the spread between polarisations.", "If this gap lies between the filled and the empty d levels of Pt, excitations within that shell can absorb light far below it.", "The onsets share the error of HSE06's gap. We have no test on such crystals, and in our tests on nine compounds of Pd, Pt or Ir without moments, none an oxide, fluoride or chloride, HSE06 missed the measured gap by 0.3 eV on average, either way.", "Coordinates of k are in the reciprocal axes of the conventional cell.", "The remaining notes are on the crystal's structure and ground state.", "In our tests on compounds of Rh, Ir, Pd, Pt or Au with oxygen or a halogen, the gap in r²SCAN was typically 30 to 50% narrower than HSE06's, which may itself be too wide.", "With spin–orbit coupling a gap in r²SCAN is usually too narrow, so it needn't be nearer the real one than the gap without."], "caution": "Some of these results are doubtful; see the notes after them.", "values": {"refractive_index_at_long_wavelengths": 2.18, "electronic_permittivity": 4.75, "refractive_index_at_589_nm": 2.27, "refractive_index_at_589_nm_by_polarisation": {"across c": 2.36, "along c": 2.08}, "birefringence_at_long_wavelengths": 0.241, "birefringence_at_589_nm": 0.285, "abbe_number": 16, "onset_of_direct_absorption_at_1_per_μm_eV": 3.51, "onset_above_band_gap_eV": 0.09, "onset_of_direct_absorption_at_10_per_μm_eV": 3.74, "direct_absorption_at_589_nm_per_μm": 0, "efficiency_of_an_ideal_solar_cell_0.5_μm_thick_by_direct_absorption_percent": 1.2}, "structure": {"cell": {"a": 5.254, "c": 5.322}, "sites": [["Sr", "1a", 0, 0, 0], ["Pt", "1d", "1/3", "2/3", 0.5], ["W", "1f", "2/3", "1/3", 0.5], ["O", "6l", 0.3813, 0.0127, 0.2984]], "relaxed_in": "r²SCAN", "starting_structure": "a calculated one from the Alexandria database"}, "ground_state": {"method": "r²SCAN", "program": "dft", "energy_above_hull_meV_per_atom": 115, "magnetic_order": "none"}, "notes_on_the_results": {"notes": ["Every transition is moved up by 1.19 eV, which makes the least direct gap 3.48 eV, as in HSE06. The band gap in HSE06 is 3.42 eV, and without phonons nothing is absorbed between the two.", "The transition across r²SCAN's least direct gap, at a point near k = (0.66, −0.33, 0.07), is weak: its Kane energy 2|p|²/m is 0.10 eV, as a mean over polarisations (0.00 across c and 0.29 along c). No transition at that point up to 3.0 eV higher has a mean Kane energy of 1 eV.", "Some polarisation reaches 1 per μm at 3.48 eV, and at 3.62 eV all of them do, a spread of 0.15 eV. By axis, it is first reached at 3.62 eV across c and 3.48 eV along c.", "Up to 10 eV, the mean ε₂, smoothed by 0.1 eV, has peaks of 5.1 at 4.4 eV, 6.7 at 5.9 eV and 6.2 at 6.9 eV.", "Spin–orbit coupling, which is left out, narrows the least direct gap by 0.34 eV, and may move the onsets by as much. A solar cell's efficiency could be far from this one."]}, "run_times": {"this_property": ["HSE06 single point with band energies (9 atoms, 81 k-points, bands at 7 k-points): 23 s on 16 vCPUs (AMD EPYC).", "r²SCAN single point with independent-particle optics (9 atoms, 150 k-points, 75-point k-mesh for the optics, 82 bands, k·p interpolation between the k-points): 38 s on 4 vCPUs (AMD EPYC).", "r²SCAN single point with independent-particle optics (9 atoms, 150 k-points, 1 k-point for the optics, 29 empty bands): 14 s on 4 vCPUs (AMD EPYC).", "Together these used 9.6 vCPU-minutes."]}}